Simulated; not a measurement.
{"formula": "BaCoF4", "space_group": "Cc", "property": "dielectric response", "method": {"name": "PBEsol+U (U = 3.32 eV on Co) perturbation theory, at 0 K, in its magnetic order and averaged over that order's domains", "program": "dft", "known_error": "In our tests of PBEsol on magnetic insulators, nearly all with a U, the electronic permittivity was typically 17% above the measured one (17 crystals, whose mean errors ran from 5 to 40%), and the static one typically 15% off, mostly too high, and at worst by about 43% (19, many measured at room temperature)."}, "notes": ["The indices and the reflectance, at normal incidence, hold well below the gap and above the vibrations, and the polarisability is by Clausius and Mossotti's relation. A single permittivity is a mean over directions, and the single index and the reflectance follow from the mean electronic permittivity. The principal indices are listed lowest first, and the birefringence is their spread.", "Tensors have x along a and y in the plane of a and b, and a Born tensor is that of the atom at its site's listed position, with a row for each direction of the field. An element's sites are numbered in the structure's order.", "The listed frequencies are harmonic, at Γ and transverse, with each degenerate set given once. Stability away from Γ wasn't calculated.", "The static permittivity is for a cell that keeps its shape, so it leaves out any part from a piezoelectric strain.", "The remaining notes are on the crystal's structure and ground state.", "In our tests on five chlorides and bromides, the gap in r²SCAN with a U was up to 1.5 eV too narrow. We have tested no fluoride, whose gap may be several eV too narrow.", "r²SCAN+U can choose the wrong magnetic order, or give one to a crystal that really has none.", "With a U, an order of the d orbitals can distort a crystal far more than it really does."], "values": {"static_permittivity": 12.9, "electronic_permittivity": 2.65, "ionic_permittivity": 10.3, "refractive_index": 1.63, "principal_refractive_indices": [1.596, 1.63, 1.653], "birefringence": 0.057, "reflectance_below_the_gap": 0.057, "electronic_polarisability_Å3_per_formula_unit": 7.5, "static_permittivity_tensor": [[8.79, 0, -0.06], [0, 20.9, 0], [-0.06, 0, 9.05]], "electronic_permittivity_tensor": [[2.73, 0, 0], [0, 2.55, 0], [0, 0, 2.66]], "born_charges_e": [{"site": "Ba", "mean": 2.71, "tensor": [[2.94, 0.01, 0], [0.02, 2.48, -0.26], [0.01, -0.21, 2.72]]}, {"site": "Co", "mean": 2.21, "tensor": [[2.21, -0.04, 0.01], [-0.03, 2.14, 0.04], [0.01, 0.04, 2.26]]}, {"site": "F1", "mean": -1.25, "tensor": [[-1.24, 0.01, 0.02], [0.01, -1.03, 0.18], [0.01, 0.17, -1.49]]}, {"site": "F2", "mean": -1.21, "tensor": [[-1.84, 0.01, 0], [-0.01, -0.82, 0.09], [0, 0.09, -0.98]]}, {"site": "F3", "mean": -1.19, "tensor": [[-0.96, 0.02, -0.01], [0.02, -1.33, 0.36], [0, 0.36, -1.29]]}, {"site": "F4", "mean": -1.26, "tensor": [[-1.12, -0.01, -0.02], [0, -1.45, -0.06], [-0.03, -0.07, -1.21]]}], "infrared_active_frequencies_cm-1": [45, 68, 77, 86, 92, 111, 129, 136, 146, 152, 166, 178, 184, 190, 191, 197, 207, 217, 226, 238, 239, 248, 248, 278, 305, 310, 348, 355, 369, 396, 421, 428, 472], "permittivity_that_each_adds": [4.78, 0.33, 0.01, 0.49, 0.25, 0.36, 0.02, 0.41, 0.14, 0.46, 0.0, 0.0, 0.04, 0.06, 0.0, 0.0, 0.61, 0.65, 0.29, 0.03, 0.12, 0.13, 0.0, 0.3, 0.06, 0.1, 0.0, 0.2, 0.14, 0.07, 0.1, 0.06, 0.02], "other_optical_frequencies_cm-1": [], "highest_polar_longitudinal_frequency_cm-1": 490}, "structure": {"cell": {"a": 4.199, "b": 14.545, "c": 5.872, "beta": 90.09}, "sites": [["Ba", "4a", 0, 0.1463, 0], ["Co", "4a", 0.0032, 0.412, 0.9576], ["F", "4a", 0, 0.3335, 0.2348], ["F", "4a", 0.0028, 0.0781, 0.4491], ["F", "4a", 0.0071, 0.4714, 0.6395], ["F", "4a", 0.4976, 0.2004, 0.2587]], "relaxed_in": "r²SCAN+U (U = 2.3 eV on Co)", "starting_structure": "a measured one from the Crystallography Open Database"}, "ground_state": {"method": "r²SCAN+U", "program": "dft", "energy_above_hull_meV_per_atom": 1, "magnetic_order": "antiferromagnetic"}, "notes_on_the_results": {"notes": ["Perturbation theory here doesn't take r²SCAN+U with spin, so the crystal was relaxed again in PBEsol+U, with a U of 3.32 eV on Co. These results are for that crystal, and the structure that is given is the one from which it began. The new cell is 1.1% smaller, and its gap on the k-mesh is 3.33 eV.", "Of the 10.3 that the ions add to the mean permittivity, 4.78 comes from the vibration at 45 cm⁻¹ (kinetic energy 58% Ba and 34% F). The polar vibrations' mean frequency, weighted by what each adds and taken over inverse squares, is 62 cm⁻¹.", "The lowest optical vibration's kinetic energy is 58% Ba and 34% F, and the highest one's 96% F.", "The remaining notes are on the crystal's structure and ground state.", "The crystal's structure is within 0.1 Å of space group Cmc2_1.", "The crystal's relaxation began in space group Cmc2_1 with 12 atoms in the primitive cell, and didn't keep that symmetry."]}, "run_times": {"this_property": ["PBEsol+U single point, 4 runs (24 atoms, spin-polarised): from 31 s (18 k-points, light settings) to 99 s (24 k-points) on 4 vCPUs (Intel Xeon), summing to 3.4 min.", "PBEsol+U single point (24 atoms, 24 k-points, spin-polarised): 83 s on 16 vCPUs (Intel Xeon).", "PBEsol+U search for the lowest filling of the orbitals, 2 runs (24 atoms, 8 k-points, spin-polarised, light settings): 20 s to 2.0 min each on 4 vCPUs (Intel Xeon).", "PBEsol+U relaxation, 2 runs (24 atoms, spin-polarised): 2.7 min (24 k-points, 12 steps) and 4.5 min (120 k-points, 2 steps) on 16 vCPUs.", "PBEsol+U single point with band energies, 2 runs (24 atoms, 120 k-points, spin-polarised): 2.0 min (bands at 125 k-points) and 2.1 min (bands at 47 k-points) on 16 vCPUs.", "PBEsol+U DFPT Γ-point phonons, permittivity and Born charges with their ground state (24 atoms, 24 k-points, spin-polarised): 2.0 h on 16 vCPUs (AMD EPYC).", "Together these used 35 vCPU-hours."]}}